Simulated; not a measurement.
{"formula": "BaAlCl5", "space_group": "C2/c", "property": "orbital make-up of the electronic states", "method": {"name": "r²SCAN+rVV10, with Löwdin's projections of the states", "program": "our DFT code", "known_error": "In our tests on 61 crystals, our DFT code and VASP agreed within 0.05 eV on a centre and 1 point on a share nine times in ten, but another choice of orbitals often changes a share by 10 to 60% of itself, and typically moves a centre by 0.1 eV, or by 0.3 for an early metal's d and 0.7 for a metal's p."}, "notes": ["Our DFT code projects the states on free atoms' orbitals, made orthogonal by Löwdin's method, and our own script averages over energy, so counts and shares are approximate.", "A shell's centre is the mean energy of the middle 80% of its filled states, over all its element's atoms, and its marks are the means around their 10% and 90% points. Its count includes its share of the bonds, so a formally empty shell has one too.", "Energies are from the valence-band top, and states are counted down to −17 eV. A shell may have gaps between its marks, so its centre is a mean and needn't be a level. Weight in a distant band can pull a mark far out, and the centre too.", "The shares of the highest filled and the lowest empty state are means over any states that are degenerate with them. Those within 0.3 eV can differ, since a flatter band nearby can outweigh that state.", "The empty d shell of Ba is projected on for the shares, and not for the counts.", "The d shell of Ba is wide enough to take in part of the neighbours' states, so its weight in the filled states can be too high.", "These states are calculated without spin–orbit coupling, which would split Ba 5p.", "The remaining notes are on the crystal's structure and ground state.", "The gap of a halide in r²SCAN+rVV10 is typically 25 to 35% too narrow, by our tests."], "caution": "Some of these results are doubtful; see the notes after them.", "structure": {"cell": {"a": 10.605, "b": 9.38, "c": 11.152, "beta": 118.19}, "sites": [["Ba", "4c", 0.25, 0.25, 0], ["Al", "4e", 0, 0.1918, 0.25], ["Cl", "4e", 0, 0.6624, 0.25], ["Cl", "8f", 0.1386, 0.3246, 0.2074], ["Cl", "8f", 0.1262, 0.0652, 0.4279]], "relaxed_in": "r²SCAN+rVV10", "starting_structure": "a calculated one from the Alexandria database"}, "values": {"filled_shells": {"Ba 5p": {"electrons_per_atom": 6.0, "centre_eV": -10.85, "lower_mark_eV": -11.4, "upper_mark_eV": -10.2}, "Al 3p": {"electrons_per_atom": 1.4, "centre_eV": null, "lower_mark_eV": null, "upper_mark_eV": -2.4}, "Cl 3p": {"electrons_per_atom": 5.6, "centre_eV": -1.64, "lower_mark_eV": -3.5, "upper_mark_eV": -0.2}}, "shares_within_0.3_eV_of_the_valence_band_top_percent": {"Cl 3p": 95, "Ba 5d": 3, "the rest": 2}, "shares_within_0.3_eV_of_the_conduction_band_bottom_percent": {"Ba 5d": 7, "Cl 3p": 7, "Al 3p": 1, "the rest": 85}, "shares_of_the_highest_filled_state_percent": {"Cl 3p": 98, "the rest": 2}, "shares_of_the_lowest_empty_state_percent": {"Ba 5d": 6, "Cl 3p": 5, "the rest": 89}}, "ground_state": {"method": "r²SCAN+rVV10", "program": "our DFT code", "energy_above_hull_meV_per_atom": 119, "magnetic_order": "none"}, "notes_on_the_results": {"notes": ["Part of Al 3p lies far down, among the s bands, which pull its lower mark down to −14.3 eV, and can pull its centre too, which comes out at −7.75 eV, so neither is given as a value.", "The highest energy at which Ba 5p holds most of the states is −10.03 eV, and the next band begins 5.10 eV above that.", "The rest of the states lies in shells that aren't named, such as most elements' outer s, or in no orbital, as between the atoms. At the conduction-band bottom it is so large that the named shells are a poor description. Most metals' empty p shells aren't projected on, so their neighbours' counts and shares take in part of that weight."]}, "run_times": {"this_property": ["Our DFT code, r²SCAN+rVV10 single point with density of states, 2 runs (14 atoms, 4×4×4 k-mesh, 9×9×9 k-mesh for the density of states): 1.7 to 3.5 min each on 16 vCPUs (Intel Xeon).", "Of these, the runs added for the analysis of the shells (methods run: r²SCAN+rVV10) used 57 vCPU-minutes.", "Of these, the runs added for the analysis of the band edges (methods run: r²SCAN+rVV10) used 27 vCPU-minutes.", "A calculation may also rest on runs that weren't added for it."]}}